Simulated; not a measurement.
{"formula": "Sc4Co2NiIr", "space_group": "R-3m", "property": "electric field gradients and quadrupole couplings", "method": {"name": "r²SCAN", "program": "our DFT code", "known_error": "In our tests on 74 crystals, none a known magnet or with a U, 83 quadrupole couplings lay typically 10% from the measured ones, but small ones can be far off, and in four salts with nearly degenerate d orbitals Fe's Mössbauer splittings were mostly 1.6 to 3 times too large."}, "notes": ["The gradients are for atoms at rest. Vzz is the tensor's principal value of largest size. A coupling is the size of eQVzz/h, for the isotope's tabulated quadrupole moment Q (Stone, IAEA, INDC(NDS)-0833, 2021). A site's number counts its element's sites in the structure's order. The gradients are calculated with harder PAW data than usual, which can change the gradients at elements other than Ir by about a tenth.", "Spin–orbit coupling is left out, which can move the gradients at and beside Ir. In our tests it moved some heavy elements' by next to nothing, and Bi's in Bi₂Se₃ by over half.", "The gradient at Ni and Ir is less sure than the known error says. In our repeats of gradients over 0.3 × 10²¹ V/m² that passed our other checks, our DFT code's and VASP's sizes differed by over a quarter at 17 of 48 sites of Ni and 12 of 44 of Ir, against 4% of all others.", "The gradients are those of the magnetic state, whose order, uneven filling of the orbitals or slight distortion can give a site a gradient or an asymmetry that the structure's symmetry forbids. Where it makes a site's atoms differ, the largest is given. An NQR line leaves out the hyperfine field of that order, which would split it.", "The remaining notes are on the crystal's structure and ground state.", "r²SCAN puts the magnetic metals Cr, Fe and Co too low in energy beside many of their compounds, so one that has been made can seem unstable, most of all where that element is among its competing phases.", "r²SCAN can give a metal moments that are too large, or that the real one lacks, and can choose the wrong order."], "caution": "Some of these results are doubtful; see the notes after them.", "structure": {"cell": {"a": 4.488, "c": 21.999}, "sites": [["Sc", "6c", 0, 0, 0.1248], ["Sc", "6c", 0, 0, 0.3749], ["Co", "6c", 0, 0, 0.2503], ["Ni", "3a", 0, 0, 0], ["Ir", "3b", 0, 0, 0.5]], "relaxed_in": "r²SCAN", "starting_structure": "a calculated one from the Alexandria database"}, "values": {"sites": {"Sc1": {"Vzz_1e21_V_per_m2": 1.05, "asymmetry": 0.0, "isotope": "45Sc", "quadrupole_coupling_size_MHz": 5.58, "highest_NQR_line_MHz": 1.2}, "Sc2": {"Vzz_1e21_V_per_m2": -1.17, "asymmetry": 0.0, "isotope": "45Sc", "quadrupole_coupling_size_MHz": 6.24, "highest_NQR_line_MHz": 1.34}, "Co": {"Vzz_1e21_V_per_m2": -0.25, "asymmetry": 0.0, "isotope": "59Co", "quadrupole_coupling_size_MHz": 2.56, "highest_NQR_line_MHz": 0.548}, "Ni": {"Vzz_1e21_V_per_m2": -0.05, "asymmetry": 0.0, "isotope": "61Ni", "quadrupole_coupling_size_MHz": 0.209, "highest_NQR_line_MHz": 0.104}}}, "ground_state": {"method": "r²SCAN", "program": "our DFT code", "energy_above_hull_meV_per_atom": 9, "magnetic_order": "ferromagnetic", "kind_of_order_is_decided_in_this_method": false}, "notes_on_the_results": {"notes": ["At Ir, a coarser mesh of k-points changes the gradient by 23%.", "By Löwdin's projections, Ir's d orbitals hold 8.15 electrons, and dxy + dx²−y² − (dxz + dyz)/2 − dz² is +0.01, with z along the axis of Vzz. These counts move charge from anions to cations, so they compare only between sites with like neighbours, and to about 0.03 electron. A positive imbalance makes Vzz more positive, but uneven p orbitals, which aren't counted, often outweigh it.", "At Sc1, Sc2, Co and Ni, a coarser mesh of k-points may change the gradient by up to a quarter, or by 0.04 × 10²¹ V/m² where it is small.", "The remaining notes are on the crystal's structure and ground state.", "The magnetic order is undecided, since the lowest states are too close to rank with confidence."]}, "run_times": {"this_property": ["Our DFT code, r²SCAN single point with electric field gradients, 2 runs (8 atoms, spin-polarised, 800 eV cutoff): 84 s (1,372 k-points) and 2.4 min (2,916 k-points) on 16 vCPUs (AMD EPYC).", "Our DFT code, r²SCAN single point (8 atoms, 864 k-points, spin-polarised): 24 s on 16 vCPUs (AMD EPYC).", "Together these used 66 vCPU-minutes."]}}